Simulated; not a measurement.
{"formula": "YCo3", "space_group": "Pmmn", "property": "relaxed structure and formation energy", "method": {"name": "r²SCAN", "program": "dft", "known_error": "On magnetic metals in our tests, it missed measured formation enthalpies by 0.08 eV per atom and volumes by 2% on average. Its competing phases and elements may have used any of our builds. Put on one zero, their energies agreed within 0.13 meV per atom in nine of ten, but about one magnetic run in fifty ended in another state."}, "notes": ["A learned potential took the relaxation's first steps, and DFT finished it. No distortion of lower symmetry was looked for, except any that an order of spins or orbitals brings, so the crystal may be unstable against one.", "The hull is built from a list of measured and predicted phases of these elements, in the same method. Most of those were relaxed by a learned potential and then loosely by DFT, which in a few left the potential's cell as it was.", "In our tests the cohesive energies of 22 transition metals missed by 0.4 eV per atom on average, and a compound carries its elements' errors in proportion.", "The states at the Fermi level are averaged over about 0.1 eV.", "A label such as Co1 counts that element's sites, in the structure's order.", "The formation energy is relative to hcp Y (ferromagnetic in r²SCAN, unlike the real metal; the moments lower that metal by about 40 meV per Y atom) and ferromagnetic fcc Co (lower in r²SCAN than its usual form).", "r²SCAN puts the magnetic metals Cr, Fe and Co too low in energy beside many of their compounds, so one that has been made can seem unstable, most of all where that element is among its competing phases. In our tests, the formation energies of CoSb, Co₂P, Zr₂Co, HfCo₂, FeGe, FeSi and Cr₃Si lay about 0.1 to 0.2 eV per atom above measured ones, but those of Pt's alloys with Cr or Fe (CrPt₃, FePt, FePt₃ and Fe₃Pt) lay about as far below.", "r²SCAN can give a metal moments that are too large, or that the real one lacks, and can choose the wrong order."], "values": {"formation_energy_eV_per_atom": -0.072, "energy_above_hull_meV_per_atom": 58, "cohesive_energy_eV_per_atom": 4.65, "band_gap_eV": 0.0, "states_at_fermi_level_per_eV_per_atom": 0.5, "unenhanced_sommerfeld_coefficient_mJ_per_K2_per_mol_of_atoms": 1.19, "density_g_per_cm3": 6.73, "volume_Å3_per_atom": 16.38, "magnetic_order": "antiferromagnetic", "kind_of_order_is_decided_in_this_method": true, "net_moment_μB_per_formula_unit": 0.0, "dimensions_of_bonding": 3, "is_polar": false, "nearest_neighbours_Å": {"Co–Co": 2.33, "Y–Co": 2.83}, "neighbours": {"Y": "12 Co at 2.83 to 3.24 Å", "Co1": "6 Co at 2.35 Å and 4 Y (2 at 3.19 and 2 at 3.24 Å)", "Co2": "6 Co (1 at 2.33, 3 at 2.35 and 2 at 2.41 Å) and 4 Y (1 at 2.83, 1 at 3.01 and 2 at 3.11 Å)"}, "shortest_distances_of_other_pairs_Å": {"Y–Y": 3.87}, "lowest_mixture_of_other_formulas": [{"formula": "Y3Co8", "space_group": "Im-3m", "share_of_atoms": 0.88, "formation_energy_eV_per_atom": -0.14, "structure_is_by_analogy": true}, {"formula": "YCo11", "space_group": "I4_1/amd", "share_of_atoms": 0.12, "formation_energy_eV_per_atom": -0.06, "structure_is_from": "our own calculations"}], "energy_above_that_mixture_meV_per_atom": 58}, "measured": ["Measured on YCo3 (R-3m): saturation moment per atom 0.38 μB (crystalline, average Co moment).", "Measured on YCo3 (R-3m): volume 14.79 Å³/atom (diffraction).", "Measured on YCo3 (R-3m): volume 14.77 Å³/atom (diffraction)."], "structure": {"origin_choice": 2, "cell": {"a": 4.036, "b": 6.066, "c": 5.353}, "sites": [["Y", "2a", 0.25, 0.25, 0.1228], ["Co", "2b", 0.25, 0.75, 0.3377], ["Co", "4e", 0.25, 0.0577, 0.6039]], "relaxed_in": "r²SCAN", "before_relaxation": {"source": "a calculated one from the Alexandria database", "space_group": "Pmmn", "origin_choice": 2, "cell": {"a": 4.017, "b": 6.071, "c": 5.313}, "sites": [["Y", "2a", 0.25, 0.25, 0.1201], ["Co", "2b", 0.25, 0.75, 0.331], ["Co", "4e", 0.25, 0.0542, 0.6057]]}}, "notes_on_the_results": {"notes": ["Another structure of this formula, a measured one (COD 1539690) in space group R-3m, lies 16 meV per atom below the crystal. That structure has a formation energy of −0.088 eV per atom and 14.6 Å³ per atom, and is listed with 12 atoms in its primitive cell. On its own mesh of k-points, that structure's gap is zero in r²SCAN."]}, "run_times": {"relaxation_and_ground_state": ["The learned potential PET-OMat, first guess at the structure, which DFT may not use (8 atoms): 9 s on 4 vCPUs (AMD EPYC).", "r²SCAN single point, 12 runs (8 atoms): from 12 s (72 k-points, spin-polarised) to 1.8 min (350 k-points, spin-polarised, light settings) on 4 vCPUs (Intel Xeon), summing to 8.1 min.", "r²SCAN single point, 20 runs (spin-polarised): from 12 s to 50 s (both of those: 16 atoms, 160 k-points, light settings) on 16 vCPUs (Intel Xeon), summing to 8.1 min.", "r²SCAN relaxation, 4 runs (spin-polarised): from 23 s (8 atoms, 300 k-points, 6 steps) to 6.7 min (16 atoms, 175 k-points, 8 steps) on 16 vCPUs (Intel Xeon), summing to 9.0 min.", "r²SCAN single point (8 atoms, 350 k-points, spin-polarised, light settings): 4.8 min on 16 vCPUs (Intel Xeon).", "r²SCAN single point with band energies (16 atoms, 324 k-points, bands at 180 k-points, spin-polarised): 53 s on 16 vCPUs (Intel Xeon).", "Together these used 6.6 vCPU-hours."]}}